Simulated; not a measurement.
{"material": "Hf₂Pd on Si(111)", "family": "metallic compounds on silicon and germanium", "design": {"semiconductor": "Si", "face": "(111)", "contact": "Hf2Pd"}, "name": "Hf₂Pd on Si(111)", "semiconductor": "Si", "semiconductor_face": "(111)", "contact": "Hf2Pd", "contact_structure": "relaxed from COD 1522586", "contact_space_group": "I4/mmm", "spin": "none, so any magnetic order is left out", "terminating_element": null, "segregated_element": null, "method": "Periodic cells of alternating semiconductor and contact, each with two interfaces and its own orientation of the contact, which takes the strain. The learned potential PET-MAD chose each cell's endings and arrangement. Our DFT code then relaxed all but the semiconductor's middle in r²SCAN (PAW, 480 eV). A barrier joins r²SCAN's Fermi level to the bulk's HSE06 band edges through the electrostatic potential in that middle, with spin–orbit coupling in the valence edge. It and the interface energy are means of the cell's two interfaces. The interface energy is against the bulk semiconductor and the strained contact, whose strain energy is the learned potential's, at the chemical potentials given, which are in the middle of any range that is left free, and against the pure element for any added atoms. That with no reservoir has each cell at the potentials that favour it least, of those that the two crystals allow. A relaxation has settled once its forces are under 0.12 eV/Å and the next step promises under 0.03 eV, or once they are under 0.35 eV/Å and two steps have gained under 0.03 eV.", "check_against_measurements": {"summary": "This method failed its comparison with measurements on such contacts. Against published barriers of 12 compound contacts on Si and Ge, half of them sputtered nitrides and most with one reading, it was 0.30 eV off (root mean square). The difference between two contacts was 0.36 eV off, which is worse than the 0.26 eV of predicting none, and had the right sign in only 7 of 18 pairs that differ by 0.2 eV or more. Three of the nitrides, including the worst miss, had an amorphous layer at the interface, which the calculation lacks, but it fails without them too. SiGe and interface energies are unchecked. So these values are this method's, and aren't known to be a real contact's.", "properties": {}}, "notes": ["every interface is clean and at 0 K; the search lets the outer 3 to 4 Å of each crystal mix, which for a reactive metal can take up most or all of the contact, as that may be only 11 Å thick", "the search is short and can miss the lowest arrangement, and the barriers have no image lowering or band bending", "the k-mesh is shifted to leave out the zone's centre, so states at a band's very edge aren't sampled; a negative barrier means that the Fermi level lies in the band, and its size is rough", "VASP supplied the band edges' small steps from the k-mesh to the true extrema, and the spin–orbit shift"], "caution": "Some of these results are doubtful; see the notes after them.", "electron_barrier_eV": 0.3, "hole_barrier_eV": 0.82, "hse06_band_gap_eV": 1.12, "interface_energy_J_per_m2": 0.27, "interface_energy_with_no_reservoir_J_per_m2": 0.64, "values_are": "means over the cells", "cells_without_a_result": 0, "barrier_standard_error_eV": 0.07, "barrier_standard_error_is": "from the 0.14 eV by which such a contact's cells usually scatter", "chemical_potentials_against_the_elements_eV": {"Si": 0.0, "Hf": -0.39, "Pd": -0.78}, "cells": [{"contact_face": "(001)", "contact_strains_percent": [2.9, 1.9], "area_angstrom2": 89.7, "formula": "Hf51Pd33Si98", "electron_barrier_eV": 0.23, "hole_barrier_eV": 0.89, "interface_energy_J_per_m2": 0.3, "rough_electron_barriers_at_the_semiconductors_upper_and_lower_faces_from_the_field_in_its_middle_eV": [0.09, 0.37], "depth_of_the_deepest_atom_whose_bonding_differs_from_the_bulks_angstrom": 3.9, "k_mesh": [4, 2, 1], "largest_force_eV_per_angstrom": 0.038, "relaxation_settled": true, "thickest_mixed_layer_angstrom": 0.5, "contact_atoms": 84, "contact_atoms_over_3.6_angstrom_from_the_semiconductors": 51, "structure_from_the_learned_potential": {"lattice_angstrom": [[0.0, 6.662, 0.0], [-13.463, -3.331, 0.0], [-4.629, -1.969, 39.216]], "species": ["Hf", "Hf", "Hf", "Hf", "Hf", "Hf", "Hf", "Hf", "Pd", "Pd", "Pd", "Pd", "Pd", "Pd", "Pd", "Pd", "Si", "Si", "Si", "Si", "Si", "Si", "Si", "Pd", "Hf", "Si", "Si", "Si", "Si", "Si", "Si", "Si", "Si", "Si", "Si", "Si", "Si", "Si", "Si", "Si", "Si", "Si", "Si", "Si", "Si", "Si", "Si", "Si", "Si", "Si", "Si", "Si", "Si", "Si", "Si", "Si", "Si", "Si", "Si", "Si", "Si", "Si", "Si", "Si", "Si", "Si", "Si", "Si", "Si", "Si", "Si", "Si", "Si", "Si", "Si", "Si", "Si", "Si", "Si", "Si", "Si", "Si", "Si", "Si", "Si", "Si", "Si", "Si", "Si", "Si", "Si", "Si", "Si", "Si", "Si", "Si", "Si", "Si", "Si", "Si", "Si", "Si", "Si", "Si", "Si", "Si", "Si", "Si", "Si", "Hf", "Hf", "Si", "Si", "Si", "Si", "Si", "Si", "Si", "Pd", "Pd", "Pd", "Pd", "Pd", "Pd", "Pd", "Pd", "Hf", "Hf", "Hf", "Hf", "Hf", "Hf", "Hf", "Hf", "Hf", "Hf", "Hf", "Hf", "Hf", "Hf", "Hf", "Hf", "Pd", "Pd", "Pd", "Pd", "Pd", "Pd", "Pd", "Pd", "Hf", "Hf", "Hf", "Hf", "Hf", "Hf", "Hf", "Hf", "Hf", "Hf", "Hf", "Hf", "Hf", "Hf", "Hf", "Hf", "Pd", "Pd", "Pd", "Pd", "Pd", "Pd", "Pd", "Pd", "Hf", "Hf", "Hf", "Hf", "Hf", "Hf", "Hf", "Hf"], "cartesian_positions_angstrom": [[-11.093, 0.051, -13.5], [-0.912, 0.12, -13.564], [-4.198, 0.018, -13.501], [-0.991, 3.492, -13.547], [-7.647, 0.113, -13.429], [-4.25, 3.416, -13.338], [-7.63, 3.394, -13.155], [-11.069, 3.422, -13.16], [-9.259, -1.314, -11.758], [-2.6, 1.643, -11.772], [-13.042, -1.32, -11.801], [-9.615, 1.396, -11.694], [-5.627, 1.516, -11.69], [-5.983, -1.278, -11.656], [-12.771, 1.449, -11.671], [-2.159, 5.443, -11.571], [-7.613, 0.433, -10.655], [-0.303, 0.072, -10.674], [-4.057, -0.039, -10.628], [-1.263, 3.394, -10.653], [-11.209, -0.249, -10.599], [-8.913, 3.302, -10.553], [-6.526, 3.35, -10.48], [-11.27, 3.799, -10.278], [-3.92, 3.794, -10.159], [-7.695, 0.082, -8.298], [-0.012, 0.018, -8.32], [-3.867, 0.015, -8.281], [-1.818, 3.294, -8.288], [-11.489, 0.029, -8.266], [-9.601, 3.357, -8.249], [-5.844, 3.317, -8.177], [-11.552, -2.187, -7.49], [-3.822, 4.445, -7.487], [-13.418, 1.149, -7.478], [-1.922, 1.087, -7.468], [-7.719, 4.534, -7.449], [-9.6, 1.147, -7.444], [-5.781, 1.09, -7.431], [-7.693, 4.442, -5.104], [-3.846, 4.442, -5.104], [-5.77, 1.11, -5.104], [0.0, 4.442, -5.104], [-1.923, 1.11, -5.104], [-9.616, 1.11, -5.104], [-11.539, -2.221, -5.104], [-5.77, -1.11, -4.318], [-1.923, 5.552, -4.318], [-3.846, 2.221, -4.318], [-11.539, 2.221, -4.318], [0.0, 2.221, -4.318], [-7.693, 2.221, -4.318], [-9.616, -1.11, -4.318], [-5.77, -1.11, -1.963], [-1.923, 5.552, -1.963], [-3.846, 2.221, -1.963], [-11.539, 2.221, -1.963], [0.0, 2.221, -1.963], [-7.693, 2.221, -1.963], [-9.616, -1.11, -1.963], [-3.846, 0.0, -1.178], [0.0, 6.662, -1.178], [-1.923, 3.331, -1.178], [-9.616, 3.331, -1.178], [-11.539, 0.0, -1.178], [-5.77, 3.331, -1.178], [-7.693, 0.0, -1.178], [-3.846, 0.0, 1.178], [0.0, 6.662, 1.178], [-1.923, 3.331, 1.178], [-9.616, 3.331, 1.178], [-11.539, 0.0, 1.178], [-5.77, 3.331, 1.178], [-7.693, 0.0, 1.178], [-1.923, 1.11, 1.963], [-11.539, -2.221, 1.963], [0.0, 4.442, 1.963], [-7.693, 4.442, 1.963], [-9.616, 1.11, 1.963], [-3.846, 4.442, 1.963], [-5.77, 1.11, 1.963], [-1.923, 1.11, 4.318], [-11.539, -2.221, 4.318], [0.0, 4.442, 4.318], [-7.693, 4.442, 4.318], [-9.616, 1.11, 4.318], [-3.846, 4.442, 4.318], [-5.77, 1.11, 4.318], [0.0, 2.221, 5.104], [-9.616, -1.11, 5.104], [-11.539, 2.221, 5.104], [-5.77, -1.11, 5.104], [-7.693, 2.221, 5.104], [-1.923, 5.552, 5.104], [-3.846, 2.221, 5.104], [-3.852, 2.142, 7.414], [-5.738, -1.092, 7.434], [-1.968, 5.568, 7.435], [-9.6, -1.159, 7.454], [-11.568, 2.173, 7.455], [-13.454, -1.162, 7.523], [-7.718, 2.169, 7.523], [-5.71, 3.346, 8.178], [-1.997, 3.345, 8.181], [-0.037, 6.576, 8.282], [-7.67, -0.085, 8.281], [-9.718, 3.312, 8.309], [-11.452, -0.02, 8.309], [-3.853, -0.011, 8.326], [-7.627, 3.126, 10.179], [-0.078, 3.126, 10.178], [-5.021, 3.098, 10.495], [-2.684, 3.099, 10.5], [-7.43, -0.468, 10.587], [-0.28, 6.193, 10.589], [-10.888, -0.216, 10.707], [-10.281, 3.12, 10.708], [-3.857, 0.144, 10.707], [-5.912, 1.197, 11.623], [-1.8, 1.195, 11.624], [-8.96, 1.192, 11.673], [-12.208, -2.139, 11.679], [-11.988, 1.676, 11.771], [-9.173, -1.657, 11.778], [-5.552, 5.072, 11.738], [-2.16, 5.071, 11.746], [-3.867, 3.105, 13.197], [-0.462, 3.116, 13.35], [-7.265, 3.115, 13.362], [-3.864, -0.181, 13.452], [-7.305, -0.241, 13.526], [-0.412, 6.418, 13.52], [-10.649, -0.2, 13.604], [-10.524, 3.129, 13.607], [-5.51, 4.733, 15.313], [-8.878, -1.893, 15.46], [-12.324, -1.862, 15.455], [-2.199, 1.505, 15.311], [-5.526, 1.504, 15.326], [-8.86, 1.467, 15.475], [-12.308, 1.436, 15.451], [-2.221, 4.732, 15.303], [-3.859, -0.201, 16.932], [-7.148, -0.23, 17.002], [-10.613, -0.2, 17.053], [-0.592, 3.148, 17.076], [-3.858, 3.126, 17.101], [-7.144, 3.14, 17.104], [-10.586, 3.119, 17.052], [-0.586, 6.422, 16.968], [-5.518, 4.803, 18.677], [-8.912, -1.875, 18.674], [-12.306, -1.888, 18.647], [-2.189, 1.43, 18.651], [-5.526, 1.434, 18.671], [-8.91, 1.444, 18.686], [-12.302, 1.456, 18.673], [-2.194, 4.804, 18.675], [-3.848, -0.202, 20.616], [-7.234, -0.216, 20.591], [-10.628, -0.234, 20.582], [-0.506, 3.095, 20.588], [-3.846, 3.112, 20.588], [-7.228, 3.12, 20.569], [-10.628, 3.133, 20.582], [-0.49, 6.47, 20.607], [-2.111, 1.434, 22.319], [-5.524, 1.469, 22.227], [-9.012, 1.453, 22.161], [-12.307, 1.433, 22.164], [-2.105, 4.798, 22.162], [-5.526, 4.804, 22.226], [-8.993, -1.888, 22.253], [-12.309, -1.855, 22.342], [-3.835, -0.235, 23.849], [-7.28, -0.187, 23.794], [-10.612, -0.176, 23.929], [-0.501, 3.176, 23.957], [-3.807, 3.165, 23.818], [-7.267, 3.102, 23.751], [-10.644, 3.052, 23.917], [-0.479, 6.367, 23.97]]}, "structure_relaxed_in_r2scan": {"lattice_angstrom": [[0.0, 6.662, 0.0], [-13.463, -3.331, 0.0], [-4.592, -1.917, 39.32]], "species": ["Hf", "Hf", "Hf", "Hf", "Hf", "Hf", "Hf", "Hf", "Pd", "Pd", "Pd", "Pd", "Pd", "Pd", "Pd", "Pd", "Si", "Si", "Si", "Si", "Si", "Si", "Si", "Pd", "Hf", "Si", "Si", "Si", "Si", "Si", "Si", "Si", "Si", "Si", "Si", "Si", "Si", "Si", "Si", "Si", "Si", "Si", "Si", "Si", "Si", "Si", "Si", "Si", "Si", "Si", "Si", "Si", "Si", "Si", "Si", "Si", "Si", "Si", "Si", "Si", "Si", "Si", "Si", "Si", "Si", "Si", "Si", "Si", "Si", "Si", "Si", "Si", "Si", "Si", "Si", "Si", "Si", "Si", "Si", "Si", "Si", "Si", "Si", "Si", "Si", "Si", "Si", "Si", "Si", "Si", "Si", "Si", "Si", "Si", "Si", "Si", "Si", "Si", "Si", "Si", "Si", "Si", "Si", "Si", "Si", "Si", "Si", "Si", "Si", "Hf", "Hf", "Si", "Si", "Si", "Si", "Si", "Si", "Si", "Pd", "Pd", "Pd", "Pd", "Pd", "Pd", "Pd", "Pd", "Hf", "Hf", "Hf", "Hf", "Hf", "Hf", "Hf", "Hf", "Hf", "Hf", "Hf", "Hf", "Hf", "Hf", "Hf", "Hf", "Pd", "Pd", "Pd", "Pd", "Pd", "Pd", "Pd", "Pd", "Hf", "Hf", "Hf", "Hf", "Hf", "Hf", "Hf", "Hf", "Hf", "Hf", "Hf", "Hf", "Hf", "Hf", "Hf", "Hf", "Pd", "Pd", "Pd", "Pd", "Pd", "Pd", "Pd", "Pd", "Hf", "Hf", "Hf", "Hf", "Hf", "Hf", "Hf", "Hf"], "cartesian_positions_angstrom": [[-11.117, 0.015, -13.496], [-0.946, 0.059, -13.521], [-4.235, -0.051, -13.503], [-1.046, 3.457, -13.533], [-7.659, 0.07, -13.446], [-4.308, 3.392, -13.391], [-7.677, 3.362, -13.243], [-11.079, 3.392, -13.181], [-9.251, -1.349, -11.757], [-2.683, 1.661, -11.837], [-13.038, -1.378, -11.821], [-9.688, 1.354, -11.672], [-5.603, 1.5, -11.674], [-6.022, -1.294, -11.578], [-12.764, 1.376, -11.638], [-2.096, 5.438, -11.444], [-7.64, 0.488, -10.664], [-0.198, 0.014, -10.65], [-4.057, -0.088, -10.611], [-1.243, 3.314, -10.651], [-11.213, -0.294, -10.584], [-8.902, 3.246, -10.573], [-6.557, 3.299, -10.48], [-11.222, 3.774, -10.258], [-3.932, 3.712, -10.204], [-7.687, 0.102, -8.318], [-0.012, 0.053, -8.302], [-3.87, 0.043, -8.293], [-1.794, 3.326, -8.314], [-11.483, 0.055, -8.271], [-9.602, 3.385, -8.259], [-5.867, 3.349, -8.192], [-11.544, -2.162, -7.479], [-3.818, 4.474, -7.493], [-13.403, 1.174, -7.473], [-1.93, 1.122, -7.468], [-7.73, 4.554, -7.443], [-9.588, 1.168, -7.452], [-5.783, 1.119, -7.435], [-7.693, 4.442, -5.104], [-3.846, 4.442, -5.104], [-5.77, 1.11, -5.104], [0.0, 4.442, -5.104], [-1.923, 1.11, -5.104], [-9.616, 1.11, -5.104], [-11.539, -2.221, -5.104], [-5.77, -1.11, -4.318], [-1.923, 5.552, -4.318], [-3.846, 2.221, -4.318], [-11.539, 2.221, -4.318], [0.0, 2.221, -4.318], [-7.693, 2.221, -4.318], [-9.616, -1.11, -4.318], [-5.77, -1.11, -1.963], [-1.923, 5.552, -1.963], [-3.846, 2.221, -1.963], [-11.539, 2.221, -1.963], [0.0, 2.221, -1.963], [-7.693, 2.221, -1.963], [-9.616, -1.11, -1.963], [-3.846, 0.0, -1.178], [0.0, 6.662, -1.178], [-1.923, 3.331, -1.178], [-9.616, 3.331, -1.178], [-11.539, 0.0, -1.178], [-5.77, 3.331, -1.178], [-7.693, 0.0, -1.178], [-3.846, 0.0, 1.178], [0.0, 6.662, 1.178], [-1.923, 3.331, 1.178], [-9.616, 3.331, 1.178], [-11.539, 0.0, 1.178], [-5.77, 3.331, 1.178], [-7.693, 0.0, 1.178], [-1.923, 1.11, 1.963], [-11.539, -2.221, 1.963], [0.0, 4.442, 1.963], [-7.693, 4.442, 1.963], [-9.616, 1.11, 1.963], [-3.846, 4.442, 1.963], [-5.77, 1.11, 1.963], [-1.923, 1.11, 4.318], [-11.539, -2.221, 4.318], [0.0, 4.442, 4.318], [-7.693, 4.442, 4.318], [-9.616, 1.11, 4.318], [-3.846, 4.442, 4.318], [-5.77, 1.11, 4.318], [0.0, 2.221, 5.104], [-9.616, -1.11, 5.104], [-11.539, 2.221, 5.104], [-5.77, -1.11, 5.104], [-7.693, 2.221, 5.104], [-1.923, 5.552, 5.104], [-3.846, 2.221, 5.104], [-3.849, 2.143, 7.408], [-5.744, -1.094, 7.437], [-1.959, 5.571, 7.438], [-9.577, -1.178, 7.454], [-11.59, 2.154, 7.456], [-13.442, -1.165, 7.506], [-7.723, 2.165, 7.503], [-5.698, 3.338, 8.194], [-2.002, 3.34, 8.197], [-0.038, 6.58, 8.316], [-7.666, -0.083, 8.313], [-9.745, 3.285, 8.325], [-11.419, -0.045, 8.326], [-3.853, -0.02, 8.329], [-7.629, 3.159, 10.169], [-0.077, 3.152, 10.18], [-5.014, 3.052, 10.518], [-2.69, 3.049, 10.52], [-7.437, -0.615, 10.588], [-0.274, 6.031, 10.59], [-10.891, -0.231, 10.693], [-10.273, 3.1, 10.696], [-3.866, 0.167, 10.682], [-5.97, 1.157, 11.547], [-1.75, 1.144, 11.535], [-8.954, 1.156, 11.622], [-12.217, -2.177, 11.631], [-11.924, 1.66, 11.794], [-9.238, -1.673, 11.796], [-5.467, 5.061, 11.721], [-2.252, 5.057, 11.727], [-3.86, 3.14, 13.305], [-0.495, 3.126, 13.372], [-7.226, 3.127, 13.381], [-3.861, -0.148, 13.464], [-7.292, -0.227, 13.511], [-0.427, 6.432, 13.505], [-10.645, -0.183, 13.589], [-10.536, 3.149, 13.592], [-5.521, 4.775, 15.336], [-8.874, -1.875, 15.448], [-12.318, -1.848, 15.451], [-2.176, 1.501, 15.354], [-5.545, 1.501, 15.354], [-8.867, 1.482, 15.458], [-12.312, 1.455, 15.444], [-2.197, 4.773, 15.33], [-3.859, -0.193, 17.014], [-7.181, -0.222, 17.062], [-10.606, -0.198, 17.08], [-0.544, 3.158, 17.077], [-3.864, 3.132, 17.083], [-7.178, 3.149, 17.088], [-10.591, 3.126, 17.08], [-0.541, 6.432, 17.051], [-5.528, 4.807, 18.72], [-8.918, -1.867, 18.723], [-12.296, -1.875, 18.724], [-2.179, 1.452, 18.712], [-5.535, 1.453, 18.713], [-8.911, 1.457, 18.73], [-12.289, 1.462, 18.733], [-2.186, 4.807, 18.721], [-3.851, -0.193, 20.64], [-7.232, -0.204, 20.629], [-10.607, -0.216, 20.634], [-0.504, 3.112, 20.644], [-3.856, 3.121, 20.626], [-7.228, 3.129, 20.612], [-10.61, 3.137, 20.63], [-0.494, 6.47, 20.653], [-2.146, 1.457, 22.335], [-5.523, 1.458, 22.277], [-8.97, 1.457, 22.252], [-12.288, 1.44, 22.27], [-2.136, 4.793, 22.251], [-5.533, 4.81, 22.268], [-8.96, -1.88, 22.275], [-12.299, -1.852, 22.349], [-3.852, -0.22, 23.959], [-7.264, -0.194, 23.92], [-10.587, -0.185, 24.003], [-0.509, 3.174, 24.027], [-3.825, 3.171, 23.928], [-7.253, 3.115, 23.834], [-10.632, 3.081, 23.98], [-0.491, 6.399, 24.042]]}}, {"contact_face": "(101)", "contact_strains_percent": [2.1, 1.9], "area_angstrom2": 76.9, "formula": "Hf35Pd20Si84", "electron_barrier_eV": 0.44, "hole_barrier_eV": 0.68, "interface_energy_J_per_m2": 0.21, "rough_electron_barriers_at_the_semiconductors_upper_and_lower_faces_from_the_field_in_its_middle_eV": [0.3, 0.58], "depth_of_the_deepest_atom_whose_bonding_differs_from_the_bulks_angstrom": 3.9, "k_mesh": [4, 2, 1], "largest_force_eV_per_angstrom": 0.078, "relaxation_settled": true, "thickest_mixed_layer_angstrom": 1.8, "contact_atoms": 55, "contact_atoms_over_3.6_angstrom_from_the_semiconductors": 27, "structure_from_the_learned_potential": {"lattice_angstrom": [[0.0, 6.662, 0.0], [-11.539, 0.0, 0.0], [-3.583, 2.384, 34.876]], "species": ["Pd", "Pd", "Pd", "Pd", "Hf", "Hf", "Hf", "Hf", "Hf", "Hf", "Hf", "Hf", "Si", "Pd", "Pd", "Pd", "Si", "Si", "Si", "Si", "Si", "Hf", "Pd", "Si", "Si", "Si", "Si", "Si", "Si", "Si", "Si", "Si", "Si", "Si", "Si", "Si", "Si", "Si", "Si", "Si", "Si", "Si", "Si", "Si", "Si", "Si", "Si", "Si", "Si", "Si", "Si", "Si", "Si", "Si", "Si", "Si", "Si", "Si", "Si", "Si", "Si", "Si", "Si", "Si", "Si", "Si", "Si", "Si", "Si", "Si", "Si", "Si", "Si", "Si", "Si", "Si", "Si", "Si", "Si", "Si", "Si", "Si", "Si", "Si", "Si", "Si", "Si", "Si", "Si", "Si", "Si", "Si", "Si", "Si", "Si", "Hf", "Si", "Pd", "Hf", "Pd", "Si", "Si", "Pd", "Si", "Si", "Pd", "Si", "Hf", "Hf", "Hf", "Hf", "Hf", "Hf", "Hf", "Hf", "Pd", "Pd", "Pd", "Pd", "Hf", "Hf", "Hf", "Hf", "Hf", "Hf", "Hf", "Hf", "Pd", "Pd", "Pd", "Pd", "Hf", "Hf", "Hf", "Hf", "Hf", "Hf", "Hf", "Hf"], "cartesian_positions_angstrom": [[-2.47, 5.033, -14.701], [-7.448, 3.201, -14.51], [-7.996, 0.215, -14.503], [-2.455, 1.662, -14.563], [-9.737, 2.55, -13.35], [-4.252, 3.265, -13.084], [-4.128, -0.105, -13.025], [-9.854, 5.799, -12.746], [-6.783, 4.947, -12.574], [-1.296, 4.774, -12.399], [-0.781, 1.4, -12.448], [-6.985, 1.474, -12.307], [-10.901, 3.568, -11.001], [-8.564, 3.774, -10.747], [-9.802, 1.291, -10.88], [-4.405, 1.736, -10.694], [-5.728, 6.456, -10.689], [-2.148, 2.787, -10.633], [-8.134, 6.227, -10.488], [-6.155, 3.327, -10.55], [-11.472, 6.19, -10.498], [-3.905, 4.688, -10.197], [-2.25, 0.18, -10.471], [-9.597, 3.331, -8.466], [-3.812, 0.1, -8.363], [-7.7, 6.639, -8.21], [-1.907, 3.329, -8.291], [-11.501, 6.618, -8.2], [-5.776, 3.379, -8.217], [-9.599, 1.16, -7.48], [-1.898, 1.116, -7.457], [-5.748, 1.13, -7.484], [-7.734, 4.438, -7.442], [-11.493, 4.394, -7.48], [-3.817, 4.5, -7.455], [-5.77, 1.11, -5.104], [-7.693, 4.442, -5.104], [-1.923, 1.11, -5.104], [-3.846, 4.442, -5.104], [-9.616, 1.11, -5.104], [0.0, 4.442, -5.104], [-3.846, 2.221, -4.318], [-5.77, 5.552, -4.318], [0.0, 2.221, -4.318], [-1.923, 5.552, -4.318], [-7.693, 2.221, -4.318], [-9.616, 5.552, -4.318], [-3.846, 2.221, -1.963], [-5.77, 5.552, -1.963], [0.0, 2.221, -1.963], [-1.923, 5.552, -1.963], [-7.693, 2.221, -1.963], [-9.616, 5.552, -1.963], [-1.923, 3.331, -1.178], [-3.846, 6.662, -1.178], [-9.616, 3.331, -1.178], [0.0, 6.662, -1.178], [-5.77, 3.331, -1.178], [-7.693, 6.662, -1.178], [-1.923, 3.331, 1.178], [-3.846, 6.662, 1.178], [-9.616, 3.331, 1.178], [0.0, 6.662, 1.178], [-5.77, 3.331, 1.178], [-7.693, 6.662, 1.178], [0.0, 4.442, 1.963], [-1.923, 1.11, 1.963], [-7.693, 4.442, 1.963], [-9.616, 1.11, 1.963], [-3.846, 4.442, 1.963], [-5.77, 1.11, 1.963], [0.0, 4.442, 4.318], [-1.923, 1.11, 4.318], [-7.693, 4.442, 4.318], [-9.616, 1.11, 4.318], [-3.846, 4.442, 4.318], [-5.77, 1.11, 4.318], [-9.616, 5.552, 5.104], [0.0, 2.221, 5.104], [-5.77, 5.552, 5.104], [-7.693, 2.221, 5.104], [-1.923, 5.552, 5.104], [-3.846, 2.221, 5.104], [-5.864, 5.569, 7.412], [-0.063, 2.228, 7.473], [-1.963, 5.537, 7.474], [-7.71, 2.197, 7.47], [-3.823, 2.248, 7.478], [-9.666, 5.562, 7.471], [-3.931, -0.013, 8.187], [-9.602, 3.346, 8.234], [-5.771, 3.368, 8.218], [-0.064, 6.599, 8.349], [-7.746, 6.62, 8.374], [-1.983, 3.383, 8.482], [-11.397, 2.141, 10.121], [-4.488, 0.894, 10.301], [-3.454, 5.234, 10.414], [-7.022, 1.835, 10.331], [-8.912, 4.038, 10.418], [-5.729, 4.187, 10.511], [-0.604, 6.101, 10.698], [-9.572, 0.032, 10.721], [-7.32, 5.887, 10.845], [-1.887, 3.589, 11.069], [-2.326, 1.079, 11.33], [-9.253, 2.245, 11.863], [-5.118, 6.09, 12.453], [-4.61, 2.672, 12.36], [-10.998, 4.229, 12.373], [-11.003, 0.56, 12.923], [-7.437, 4.016, 13.022], [-2.031, 5.657, 13.28], [-7.676, 0.67, 13.272], [-1.728, 2.424, 13.571], [-9.797, 2.585, 14.393], [-9.512, 5.531, 14.474], [-3.925, 4.051, 14.631], [-3.85, 0.811, 14.608], [-6.139, 5.712, 15.382], [-0.404, 0.707, 15.718], [-6.077, 2.336, 15.335], [-0.353, 4.196, 15.52], [-2.836, 5.775, 16.545], [-8.585, 0.741, 16.335], [-2.712, 2.419, 16.639], [-8.512, 3.981, 16.366], [-10.45, 5.653, 17.55], [-4.862, 0.787, 17.476], [-10.706, 2.483, 17.521], [-4.848, 4.032, 17.49], [-7.028, 5.697, 18.373], [-1.23, 0.664, 18.836], [-6.953, 2.4, 18.356], [-1.269, 4.202, 18.564], [-3.849, 5.787, 19.617], [-9.254, 0.782, 19.475], [-3.63, 2.496, 19.742], [-9.21, 3.919, 19.555]]}, "structure_relaxed_in_r2scan": {"lattice_angstrom": [[0.0, 6.662, 0.0], [-11.539, 0.0, 0.0], [-3.556, 2.26, 34.894]], "species": ["Pd", "Pd", "Pd", "Pd", "Hf", "Hf", "Hf", "Hf", "Hf", "Hf", "Hf", "Hf", "Si", "Pd", "Pd", "Pd", "Si", "Si", "Si", "Si", "Si", "Hf", "Pd", "Si", "Si", "Si", "Si", "Si", "Si", "Si", "Si", "Si", "Si", "Si", "Si", "Si", "Si", "Si", "Si", "Si", "Si", "Si", "Si", "Si", "Si", "Si", "Si", "Si", "Si", "Si", "Si", "Si", "Si", "Si", "Si", "Si", "Si", "Si", "Si", "Si", "Si", "Si", "Si", "Si", "Si", "Si", "Si", "Si", "Si", "Si", "Si", "Si", "Si", "Si", "Si", "Si", "Si", "Si", "Si", "Si", "Si", "Si", "Si", "Si", "Si", "Si", "Si", "Si", "Si", "Si", "Si", "Si", "Si", "Si", "Si", "Hf", "Si", "Pd", "Hf", "Pd", "Si", "Si", "Pd", "Si", "Si", "Pd", "Si", "Hf", "Hf", "Hf", "Hf", "Hf", "Hf", "Hf", "Hf", "Pd", "Pd", "Pd", "Pd", "Hf", "Hf", "Hf", "Hf", "Hf", "Hf", "Hf", "Hf", "Pd", "Pd", "Pd", "Pd", "Hf", "Hf", "Hf", "Hf", "Hf", "Hf", "Hf", "Hf"], "cartesian_positions_angstrom": [[-2.415, 5.235, -14.648], [-7.501, 3.275, -14.484], [-8.107, 0.388, -14.538], [-2.475, 1.737, -14.533], [-9.783, 2.512, -13.363], [-4.238, 3.364, -13.075], [-4.133, -0.029, -12.974], [-9.869, 5.828, -12.817], [-6.795, 4.991, -12.568], [-1.354, 4.757, -12.304], [-0.847, 1.335, -12.465], [-6.964, 1.479, -12.318], [-10.905, 3.58, -11.064], [-8.594, 3.801, -10.775], [-9.838, 1.31, -10.884], [-4.444, 1.747, -10.621], [-5.751, 6.451, -10.643], [-2.2, 2.735, -10.619], [-8.174, 6.246, -10.522], [-6.209, 3.351, -10.527], [-11.48, 6.187, -10.531], [-3.936, 4.664, -10.18], [-2.234, 0.187, -10.368], [-9.576, 3.323, -8.466], [-3.83, 0.102, -8.385], [-7.699, 6.636, -8.231], [-1.91, 3.318, -8.298], [-11.498, 6.618, -8.206], [-5.78, 3.38, -8.196], [-9.59, 1.15, -7.478], [-1.909, 1.1, -7.452], [-5.753, 1.121, -7.483], [-7.734, 4.437, -7.438], [-11.486, 4.382, -7.491], [-3.821, 4.497, -7.446], [-5.77, 1.11, -5.104], [-7.693, 4.442, -5.104], [-1.923, 1.11, -5.104], [-3.846, 4.442, -5.104], [-9.616, 1.11, -5.104], [0.0, 4.442, -5.104], [-3.846, 2.221, -4.318], [-5.77, 5.552, -4.318], [0.0, 2.221, -4.318], [-1.923, 5.552, -4.318], [-7.693, 2.221, -4.318], [-9.616, 5.552, -4.318], [-3.846, 2.221, -1.963], [-5.77, 5.552, -1.963], [0.0, 2.221, -1.963], [-1.923, 5.552, -1.963], [-7.693, 2.221, -1.963], [-9.616, 5.552, -1.963], [-1.923, 3.331, -1.178], [-3.846, 6.662, -1.178], [-9.616, 3.331, -1.178], [0.0, 6.662, -1.178], [-5.77, 3.331, -1.178], [-7.693, 6.662, -1.178], [-1.923, 3.331, 1.178], [-3.846, 6.662, 1.178], [-9.616, 3.331, 1.178], [0.0, 6.662, 1.178], [-5.77, 3.331, 1.178], [-7.693, 6.662, 1.178], [0.0, 4.442, 1.963], [-1.923, 1.11, 1.963], [-7.693, 4.442, 1.963], [-9.616, 1.11, 1.963], [-3.846, 4.442, 1.963], [-5.77, 1.11, 1.963], [0.0, 4.442, 4.318], [-1.923, 1.11, 4.318], [-7.693, 4.442, 4.318], [-9.616, 1.11, 4.318], [-3.846, 4.442, 4.318], [-5.77, 1.11, 4.318], [-9.616, 5.552, 5.104], [0.0, 2.221, 5.104], [-5.77, 5.552, 5.104], [-7.693, 2.221, 5.104], [-1.923, 5.552, 5.104], [-3.846, 2.221, 5.104], [-5.821, 5.534, 7.408], [-0.025, 2.2, 7.468], [-1.951, 5.529, 7.486], [-7.68, 2.171, 7.442], [-3.793, 2.233, 7.461], [-9.645, 5.543, 7.487], [-3.915, 0.003, 8.189], [-9.561, 3.309, 8.24], [-5.747, 3.316, 8.207], [-0.057, 6.581, 8.356], [-7.693, 6.572, 8.353], [-1.953, 3.364, 8.492], [-11.346, 2.131, 10.139], [-4.6, 0.836, 10.286], [-3.477, 5.189, 10.382], [-7.097, 1.861, 10.293], [-8.952, 4.085, 10.414], [-5.716, 4.129, 10.54], [-0.534, 6.143, 10.723], [-9.519, 0.046, 10.886], [-7.301, 5.856, 10.82], [-1.85, 3.607, 11.013], [-2.39, 1.057, 11.254], [-9.249, 2.306, 11.905], [-5.115, 5.974, 12.48], [-4.765, 2.564, 12.424], [-11.046, 4.256, 12.398], [-11.016, 0.616, 12.976], [-7.492, 4.039, 13.121], [-2.027, 5.736, 13.311], [-7.63, 0.713, 13.268], [-1.803, 2.475, 13.547], [-9.805, 2.631, 14.423], [-9.535, 5.566, 14.516], [-3.992, 4.097, 14.614], [-3.888, 0.885, 14.604], [-6.162, 5.746, 15.424], [-0.463, 0.762, 15.706], [-6.118, 2.388, 15.364], [-0.377, 4.231, 15.514], [-2.831, 5.818, 16.543], [-8.598, 0.76, 16.35], [-2.731, 2.484, 16.629], [-8.494, 4.03, 16.415], [-10.484, 5.678, 17.567], [-4.851, 0.789, 17.505], [-10.673, 2.485, 17.511], [-4.847, 4.12, 17.553], [-7.039, 5.729, 18.464], [-1.237, 0.715, 18.803], [-6.967, 2.385, 18.39], [-1.304, 4.24, 18.56], [-3.828, 5.827, 19.637], [-9.262, 0.756, 19.518], [-3.541, 2.553, 19.745], [-9.185, 3.903, 19.631]]}}, {"contact_face": "(001)", "contact_strains_percent": [1.9, -2.0], "area_angstrom2": 64.1, "formula": "Hf38Pd25Si80", "electron_barrier_eV": 0.27, "hole_barrier_eV": 0.85, "interface_energy_J_per_m2": 0.34, "depth_of_the_deepest_atom_whose_bonding_differs_from_the_bulks_angstrom": 4.0, "k_mesh": [4, 4, 1], "largest_force_eV_per_angstrom": 0.11, "relaxation_settled": true, "thickest_mixed_layer_angstrom": 0.7, "contact_atoms": 63, "contact_atoms_over_3.6_angstrom_from_the_semiconductors": 38, "structure_from_the_learned_potential": {"lattice_angstrom": [[0.0, 6.662, 0.0], [-9.616, -3.331, 0.0], [3.326, -0.923, 43.013]], "species": ["Hf", "Hf", "Hf", "Hf", "Hf", "Hf", "Pd", "Pd", "Pd", "Pd", "Pd", "Pd", "Si", "Si", "Si", "Si", "Si", "Hf", "Si", "Si", "Si", "Si", "Si", "Si", "Si", "Si", "Si", "Si", "Si", "Si", "Si", "Si", "Si", "Si", "Si", "Si", "Si", "Si", "Si", "Si", "Si", "Si", "Si", "Si", "Si", "Si", "Si", "Si", "Si", "Si", "Si", "Si", "Si", "Si", "Si", "Si", "Si", "Si", "Si", "Si", "Si", "Si", "Si", "Si", "Si", "Si", "Si", "Si", "Si", "Si", "Si", "Si", "Si", "Si", "Si", "Si", "Si", "Si", "Si", "Si", "Si", "Si", "Si", "Si", "Si", "Si", "Si", "Si", "Hf", "Pd", "Si", "Si", "Si", "Si", "Si", "Pd", "Pd", "Pd", "Pd", "Pd", "Pd", "Hf", "Hf", "Hf", "Hf", "Hf", "Hf", "Hf", "Hf", "Hf", "Hf", "Hf", "Hf", "Pd", "Pd", "Pd", "Pd", "Pd", "Pd", "Hf", "Hf", "Hf", "Hf", "Hf", "Hf", "Hf", "Hf", "Hf", "Hf", "Hf", "Hf", "Pd", "Pd", "Pd", "Pd", "Pd", "Pd", "Hf", "Hf", "Hf", "Hf", "Hf", "Hf"], "cartesian_positions_angstrom": [[-1.259, 5.739, -16.702], [-4.416, 2.372, -16.669], [-7.658, 2.266, -16.669], [-1.234, 2.399, -16.627], [-7.659, -1.008, -16.523], [-4.401, -0.943, -16.503], [-6.252, 3.76, -14.835], [-9.179, -2.884, -14.825], [-9.482, 0.945, -14.778], [-2.736, 3.982, -14.757], [-5.765, 0.868, -14.712], [-2.704, 1.058, -14.685], [-1.508, 5.827, -13.782], [-0.763, 2.294, -13.765], [-4.858, -1.228, -13.728], [-7.666, 2.135, -13.724], [-4.38, 2.581, -13.696], [-7.641, -0.771, -13.35], [-1.869, 5.615, -11.446], [-0.084, 2.193, -11.423], [-5.622, -1.162, -11.409], [-3.894, 2.286, -11.402], [-7.677, 2.241, -11.382], [-7.67, -0.008, -10.67], [-1.948, 3.397, -10.636], [-3.787, 0.064, -10.619], [-9.601, 3.33, -10.569], [-5.771, 3.326, -10.523], [-7.683, -0.032, -8.278], [-1.925, 3.344, -8.27], [-3.826, 0.013, -8.258], [-9.61, 3.331, -8.227], [-5.767, 3.331, -8.196], [-9.609, 1.101, -7.477], [-5.762, 1.097, -7.469], [-1.915, 1.124, -7.46], [-3.835, 4.454, -7.458], [-7.692, -2.232, -7.447], [-7.693, -2.221, -5.104], [-3.846, 4.442, -5.104], [-5.77, 1.11, -5.104], [0.0, 4.442, -5.104], [-1.923, 1.11, -5.104], [-5.77, -1.11, -4.318], [-1.923, 5.552, -4.318], [-3.846, 2.221, -4.318], [-7.693, 2.221, -4.318], [0.0, 2.221, -4.318], [-5.77, -1.11, -1.963], [-1.923, 5.552, -1.963], [-3.846, 2.221, -1.963], [-7.693, 2.221, -1.963], [0.0, 2.221, -1.963], [-3.846, 0.0, -1.178], [0.0, 6.662, -1.178], [-1.923, 3.331, -1.178], [-5.77, 3.331, -1.178], [-7.693, 0.0, -1.178], [-3.846, 0.0, 1.178], [0.0, 6.662, 1.178], [-1.923, 3.331, 1.178], [-5.77, 3.331, 1.178], [-7.693, 0.0, 1.178], [-1.923, 1.11, 1.963], [-7.693, -2.221, 1.963], [0.0, 4.442, 1.963], [-3.846, 4.442, 1.963], [-5.77, 1.11, 1.963], [-1.923, 1.11, 4.318], [-7.693, -2.221, 4.318], [0.0, 4.442, 4.318], [-3.846, 4.442, 4.318], [-5.77, 1.11, 4.318], [0.0, 2.221, 5.104], [-5.77, -1.11, 5.104], [-7.693, 2.221, 5.104], [-1.923, 5.552, 5.104], [-3.846, 2.221, 5.104], [-0.016, 2.201, 7.45], [-5.739, -1.151, 7.44], [-3.893, 2.213, 7.455], [-7.688, 2.263, 7.457], [-1.941, 5.564, 7.505], [-7.616, 0.029, 8.195], [-3.866, 0.014, 8.279], [-2.007, 3.329, 8.303], [-5.791, 3.329, 8.32], [-9.624, 3.308, 8.357], [-9.517, -0.699, 10.064], [-2.356, 0.298, 10.276], [-6.954, -0.2, 10.532], [-4.621, -0.296, 10.633], [-2.526, 2.849, 10.663], [-5.958, 3.292, 10.701], [-9.538, 3.113, 10.743], [-7.693, 1.745, 11.679], [-7.759, -2.121, 11.769], [-4.063, 4.417, 11.758], [-1.041, 4.553, 11.806], [-4.355, 1.71, 11.908], [-0.993, 1.539, 12.287], [-5.937, -0.248, 13.336], [-2.729, -0.273, 13.418], [-9.067, -0.152, 13.626], [-5.956, 3.113, 13.582], [-9.135, 3.053, 13.711], [-2.68, 3.115, 13.705], [-4.344, 4.839, 15.519], [-7.463, -1.843, 15.557], [-1.135, 1.415, 15.566], [-4.354, 1.358, 15.493], [-7.454, 1.397, 15.605], [-1.138, 4.792, 15.659], [-2.782, -0.195, 17.356], [-5.889, -0.245, 17.422], [-9.086, -0.262, 17.272], [-2.786, 3.065, 17.17], [-5.892, 3.128, 17.206], [-9.084, 3.152, 17.209], [-4.307, 4.732, 18.996], [-7.512, -1.918, 18.99], [-1.112, 1.443, 18.943], [-4.329, 1.469, 18.977], [-7.525, 1.457, 18.978], [-1.112, 4.76, 18.967], [-2.708, -0.21, 20.954], [-5.918, -0.218, 20.966], [-9.13, -0.232, 20.961], [-2.708, 3.08, 20.986], [-5.923, 3.091, 21.014], [-9.136, 3.109, 20.976], [-1.145, 1.455, 22.739], [-4.291, 1.407, 22.74], [-7.525, 1.431, 22.716], [-1.14, 4.764, 22.597], [-4.285, 4.781, 22.604], [-7.535, -1.86, 22.664], [-2.698, -0.3, 24.41], [-5.913, -0.269, 24.369], [-9.159, -0.188, 24.37], [-2.725, 3.131, 24.439], [-5.895, 3.129, 24.381], [-9.141, 3.115, 24.354]]}, "structure_relaxed_in_r2scan": {"lattice_angstrom": [[0.0, 6.662, 0.0], [-9.616, -3.331, 0.0], [3.339, -0.881, 43.038]], "species": ["Hf", "Hf", "Hf", "Hf", "Hf", "Hf", "Pd", "Pd", "Pd", "Pd", "Pd", "Pd", "Si", "Si", "Si", "Si", "Si", "Hf", "Si", "Si", "Si", "Si", "Si", "Si", "Si", "Si", "Si", "Si", "Si", "Si", "Si", "Si", "Si", "Si", "Si", "Si", "Si", "Si", "Si", "Si", "Si", "Si", "Si", "Si", "Si", "Si", "Si", "Si", "Si", "Si", "Si", "Si", "Si", "Si", "Si", "Si", "Si", "Si", "Si", "Si", "Si", "Si", "Si", "Si", "Si", "Si", "Si", "Si", "Si", "Si", "Si", "Si", "Si", "Si", "Si", "Si", "Si", "Si", "Si", "Si", "Si", "Si", "Si", "Si", "Si", "Si", "Si", "Si", "Hf", "Pd", "Si", "Si", "Si", "Si", "Si", "Pd", "Pd", "Pd", "Pd", "Pd", "Pd", "Hf", "Hf", "Hf", "Hf", "Hf", "Hf", "Hf", "Hf", "Hf", "Hf", "Hf", "Hf", "Pd", "Pd", "Pd", "Pd", "Pd", "Pd", "Hf", "Hf", "Hf", "Hf", "Hf", "Hf", "Hf", "Hf", "Hf", "Hf", "Hf", "Hf", "Pd", "Pd", "Pd", "Pd", "Pd", "Pd", "Hf", "Hf", "Hf", "Hf", "Hf", "Hf"], "cartesian_positions_angstrom": [[-1.279, 5.686, -16.691], [-4.421, 2.315, -16.64], [-7.669, 2.236, -16.684], [-1.226, 2.353, -16.639], [-7.657, -1.028, -16.589], [-4.432, -0.964, -16.525], [-6.302, 3.751, -14.836], [-9.205, -2.904, -14.831], [-9.482, 0.926, -14.76], [-2.703, 3.926, -14.775], [-5.751, 0.8, -14.668], [-2.684, 1.06, -14.614], [-1.509, 5.777, -13.781], [-0.762, 2.286, -13.748], [-4.79, -1.354, -13.693], [-7.662, 2.097, -13.696], [-4.42, 2.603, -13.698], [-7.626, -0.825, -13.369], [-1.867, 5.645, -11.452], [-0.122, 2.242, -11.439], [-5.582, -1.14, -11.453], [-3.918, 2.307, -11.413], [-7.688, 2.29, -11.38], [-7.685, 0.033, -10.678], [-1.982, 3.424, -10.632], [-3.783, 0.088, -10.615], [-9.606, 3.374, -10.566], [-5.779, 3.36, -10.517], [-7.68, -0.026, -8.286], [-1.933, 3.357, -8.265], [-3.821, 0.026, -8.255], [-9.614, 3.35, -8.224], [-5.767, 3.347, -8.192], [-9.609, 1.11, -7.484], [-5.76, 1.105, -7.473], [-1.917, 1.136, -7.454], [-3.837, 4.465, -7.452], [-7.692, -2.222, -7.444], [-7.693, -2.221, -5.104], [-3.846, 4.442, -5.104], [-5.77, 1.11, -5.104], [0.0, 4.442, -5.104], [-1.923, 1.11, -5.104], [-5.77, -1.11, -4.318], [-1.923, 5.552, -4.318], [-3.846, 2.221, -4.318], [-7.693, 2.221, -4.318], [0.0, 2.221, -4.318], [-5.77, -1.11, -1.963], [-1.923, 5.552, -1.963], [-3.846, 2.221, -1.963], [-7.693, 2.221, -1.963], [0.0, 2.221, -1.963], [-3.846, 0.0, -1.178], [0.0, 6.662, -1.178], [-1.923, 3.331, -1.178], [-5.77, 3.331, -1.178], [-7.693, 0.0, -1.178], [-3.846, 0.0, 1.178], [0.0, 6.662, 1.178], [-1.923, 3.331, 1.178], [-5.77, 3.331, 1.178], [-7.693, 0.0, 1.178], [-1.923, 1.11, 1.963], [-7.693, -2.221, 1.963], [0.0, 4.442, 1.963], [-3.846, 4.442, 1.963], [-5.77, 1.11, 1.963], [-1.923, 1.11, 4.318], [-7.693, -2.221, 4.318], [0.0, 4.442, 4.318], [-3.846, 4.442, 4.318], [-5.77, 1.11, 4.318], [0.0, 2.221, 5.104], [-5.77, -1.11, 5.104], [-7.693, 2.221, 5.104], [-1.923, 5.552, 5.104], [-3.846, 2.221, 5.104], [-0.011, 2.197, 7.427], [-5.726, -1.156, 7.437], [-3.898, 2.201, 7.456], [-7.69, 2.262, 7.462], [-1.936, 5.564, 7.499], [-7.596, 0.018, 8.193], [-3.864, 0.003, 8.285], [-2.005, 3.32, 8.294], [-5.789, 3.322, 8.345], [-9.618, 3.31, 8.362], [-9.509, -0.684, 10.058], [-2.371, 0.307, 10.266], [-6.934, -0.224, 10.536], [-4.62, -0.268, 10.645], [-2.512, 2.854, 10.626], [-5.972, 3.275, 10.734], [-9.573, 3.117, 10.73], [-7.748, 1.741, 11.624], [-7.783, -2.116, 11.779], [-4.006, 4.41, 11.688], [-1.028, 4.546, 11.808], [-4.286, 1.725, 11.931], [-1.017, 1.56, 12.269], [-5.907, -0.238, 13.4], [-2.734, -0.267, 13.448], [-9.064, -0.164, 13.661], [-5.955, 3.113, 13.589], [-9.145, 3.056, 13.708], [-2.683, 3.149, 13.72], [-4.35, 4.828, 15.556], [-7.476, -1.866, 15.57], [-1.125, 1.426, 15.576], [-4.34, 1.396, 15.509], [-7.45, 1.407, 15.607], [-1.13, 4.803, 15.652], [-2.761, -0.202, 17.341], [-5.9, -0.228, 17.409], [-9.096, -0.236, 17.298], [-2.76, 3.09, 17.268], [-5.905, 3.112, 17.301], [-9.09, 3.124, 17.305], [-4.318, 4.76, 19.03], [-7.515, -1.896, 19.018], [-1.113, 1.446, 18.984], [-4.321, 1.452, 19.027], [-7.52, 1.444, 19.027], [-1.114, 4.773, 18.99], [-2.705, -0.222, 20.979], [-5.916, -0.225, 20.998], [-9.131, -0.228, 20.968], [-2.704, 3.102, 20.976], [-5.923, 3.103, 21.011], [-9.143, 3.11, 20.97], [-1.117, 1.458, 22.693], [-4.29, 1.435, 22.705], [-7.542, 1.447, 22.677], [-1.117, 4.761, 22.65], [-4.296, 4.754, 22.689], [-7.545, -1.878, 22.686], [-2.694, -0.265, 24.422], [-5.922, -0.239, 24.386], [-9.149, -0.206, 24.429], [-2.705, 3.11, 24.472], [-5.905, 3.11, 24.418], [-9.135, 3.119, 24.401]]}}, {"contact_face": "(001)", "contact_strains_percent": [5.7, -2.8], "area_angstrom2": 76.9, "formula": "Hf46Pd21Si91", "electron_barrier_eV": 0.27, "hole_barrier_eV": 0.85, "interface_energy_J_per_m2": 0.24, "depth_of_the_deepest_atom_whose_bonding_differs_from_the_bulks_angstrom": 4.0, "k_mesh": [4, 4, 1], "largest_force_eV_per_angstrom": 0.046, "relaxation_settled": true, "thickest_mixed_layer_angstrom": 2.4, "contact_atoms": 67, "contact_atoms_over_3.6_angstrom_from_the_semiconductors": 42, "structure_from_the_learned_potential": {"lattice_angstrom": [[-7.693, 0.0, 0.0], [1.923, -9.993, 0.0], [-2.466, 4.149, 39.572]], "species": ["Pd", "Pd", "Pd", "Pd", "Pd", "Pd", "Pd", "Hf", "Hf", "Hf", "Hf", "Hf", "Hf", "Si", "Hf", "Si", "Si", "Si", "Si", "Si", "Si", "Si", "Si", "Si", "Hf", "Hf", "Si", "Si", "Si", "Si", "Si", "Si", "Si", "Si", "Si", "Si", "Si", "Si", "Si", "Si", "Si", "Si", "Si", "Si", "Si", "Si", "Si", "Si", "Si", "Si", "Si", "Si", "Si", "Si", "Si", "Si", "Si", "Si", "Si", "Si", "Si", "Si", "Si", "Si", "Si", "Si", "Si", "Si", "Si", "Si", "Si", "Si", "Si", "Si", "Si", "Si", "Si", "Si", "Si", "Si", "Si", "Si", "Si", "Si", "Si", "Si", "Si", "Si", "Si", "Si", "Si", "Si", "Si", "Si", "Si", "Si", "Si", "Si", "Hf", "Hf", "Si", "Si", "Si", "Si", "Si", "Si", "Si", "Si", "Si", "Hf", "Hf", "Hf", "Hf", "Hf", "Hf", "Hf", "Pd", "Pd", "Pd", "Pd", "Pd", "Pd", "Pd", "Hf", "Hf", "Hf", "Hf", "Hf", "Hf", "Hf", "Hf", "Hf", "Hf", "Hf", "Hf", "Hf", "Hf", "Pd", "Pd", "Pd", "Pd", "Pd", "Pd", "Pd", "Hf", "Hf", "Hf", "Hf", "Hf", "Hf", "Hf", "Hf", "Hf", "Hf", "Hf", "Hf", "Hf", "Hf"], "cartesian_positions_angstrom": [[-6.257, -1.995, -14.649], [-3.553, -0.53, -14.63], [-4.452, -5.14, -14.599], [-0.202, -6.554, -14.436], [1.761, -9.267, -14.502], [-1.672, -3.804, -14.432], [-3.024, -7.861, -14.395], [-0.7, -1.472, -12.859], [-0.583, -8.852, -12.678], [-3.469, -2.394, -12.741], [-5.64, -7.275, -12.566], [0.108, -4.688, -12.469], [-3.665, -9.788, -12.423], [-4.964, -4.622, -12.374], [-2.642, -5.982, -12.297], [-6.03, -2.52, -12.302], [-1.676, -3.599, -11.015], [1.701, -9.478, -10.934], [-0.298, -6.835, -10.894], [-2.229, -0.868, -10.784], [-3.992, -7.594, -10.516], [-1.992, -8.931, -10.446], [-4.757, -1.464, -10.449], [-3.874, -3.816, -10.397], [0.261, -2.074, -10.057], [-5.726, -5.585, -10.002], [-1.887, -3.337, -8.433], [-0.09, -6.713, -8.382], [1.912, -9.886, -8.38], [-5.662, -3.33, -8.375], [-1.93, -9.925, -8.262], [-3.886, -6.714, -8.231], [-3.769, -2.202, -7.5], [-1.94, -5.535, -7.521], [0.01, -8.879, -7.455], [0.019, -2.202, -7.444], [-3.874, -8.906, -7.418], [-5.863, -5.576, -7.398], [0.0, -2.221, -5.104], [0.0, -8.883, -5.104], [-3.846, -2.221, -5.104], [-3.846, -8.883, -5.104], [-5.77, -5.552, -5.104], [-1.923, -5.552, -5.104], [-5.77, -1.11, -4.318], [-5.77, -7.773, -4.318], [-1.923, -1.11, -4.318], [-1.923, -7.773, -4.318], [-3.846, -4.442, -4.318], [0.0, -4.442, -4.318], [-5.77, -1.11, -1.963], [-5.77, -7.773, -1.963], [-1.923, -1.11, -1.963], [-1.923, -7.773, -1.963], [-3.846, -4.442, -1.963], [0.0, -4.442, -1.963], [-3.846, 0.0, -1.178], [-3.846, -6.662, -1.178], [0.0, 0.0, -1.178], [0.0, -6.662, -1.178], [-1.923, -3.331, -1.178], [-5.77, -3.331, -1.178], [-3.846, 0.0, 1.178], [-3.846, -6.662, 1.178], [0.0, 0.0, 1.178], [0.0, -6.662, 1.178], [-1.923, -3.331, 1.178], [-5.77, -3.331, 1.178], [0.0, -8.883, 1.963], [-1.923, -5.552, 1.963], [-3.846, -8.883, 1.963], [-5.77, -5.552, 1.963], [0.0, -2.221, 1.963], [-3.846, -2.221, 1.963], [0.0, -8.883, 4.318], [-1.923, -5.552, 4.318], [-3.846, -8.883, 4.318], [-5.77, -5.552, 4.318], [0.0, -2.221, 4.318], [-3.846, -2.221, 4.318], [-5.77, -7.773, 5.104], [0.0, -4.442, 5.104], [-1.923, -7.773, 5.104], [-3.846, -4.442, 5.104], [-5.77, -1.11, 5.104], [-1.923, -1.11, 5.104], [0.026, -4.46, 7.375], [-3.815, -4.514, 7.373], [-1.978, -7.772, 7.455], [-5.787, -1.079, 7.48], [-5.718, -7.843, 7.539], [-1.95, -1.048, 7.57], [-0.006, -6.724, 8.179], [-5.696, -3.306, 8.21], [-1.902, -3.304, 8.275], [-3.832, -6.69, 8.389], [-2.015, -9.942, 8.412], [-7.671, -0.079, 8.5], [0.242, -4.353, 9.951], [-3.958, -4.53, 9.983], [-0.263, -6.839, 10.504], [-3.914, -1.923, 10.709], [-1.838, -2.878, 10.75], [-2.45, -9.591, 10.82], [-7.473, -0.441, 11.0], [-5.669, -3.364, 11.585], [0.94, -8.439, 11.674], [-3.55, -6.361, 11.898], [-1.327, -5.313, 11.964], [-2.164, -0.71, 12.472], [-6.177, -5.89, 12.474], [-1.492, -7.94, 12.651], [-0.207, -2.897, 12.776], [-4.478, -8.605, 12.841], [-3.342, -3.73, 12.922], [-5.179, -1.182, 12.973], [-5.728, -3.829, 14.376], [-0.689, -5.323, 14.351], [0.748, -8.13, 14.32], [-3.865, -6.331, 14.424], [-7.443, -0.793, 14.57], [-2.03, -9.534, 14.775], [-2.435, -2.13, 14.847], [-4.501, -8.721, 16.126], [-1.742, -0.045, 16.287], [-0.163, -3.056, 16.155], [-6.187, -5.95, 16.034], [-4.896, -1.653, 16.19], [-3.166, -4.427, 16.159], [-1.523, -7.261, 16.116], [0.87, -7.94, 18.209], [-2.217, -9.402, 18.119], [-2.52, -2.316, 18.134], [-0.824, -5.179, 18.135], [-7.146, -0.86, 18.18], [-5.538, -3.788, 18.145], [-3.852, -6.567, 18.115], [-1.559, -7.304, 19.831], [-4.438, -8.734, 19.858], [-4.839, -1.526, 19.791], [-3.094, -4.456, 19.839], [-1.829, -0.13, 19.692], [-0.232, -2.989, 19.807], [-6.188, -5.899, 19.956], [0.797, -8.07, 21.563], [-2.16, -9.448, 21.523], [-2.456, -2.24, 21.465], [-0.839, -5.168, 21.464], [-7.172, -0.849, 21.525], [-5.495, -3.681, 21.392], [-3.851, -6.592, 21.488], [-1.579, -7.301, 23.527], [-4.505, -8.722, 23.491], [-4.796, -1.652, 23.437], [-3.143, -4.414, 23.403], [-1.768, -0.186, 23.623], [-0.165, -3.008, 23.453], [-6.207, -5.768, 23.374]]}, "structure_relaxed_in_r2scan": {"lattice_angstrom": [[-7.693, 0.0, 0.0], [1.923, -9.993, 0.0], [-2.41, 4.222, 39.685]], "species": ["Pd", "Pd", "Pd", "Pd", "Pd", "Pd", "Pd", "Hf", "Hf", "Hf", "Hf", "Hf", "Hf", "Si", "Hf", "Si", "Si", "Si", "Si", "Si", "Si", "Si", "Si", "Si", "Hf", "Hf", "Si", "Si", "Si", "Si", "Si", "Si", "Si", "Si", "Si", "Si", "Si", "Si", "Si", "Si", "Si", "Si", "Si", "Si", "Si", "Si", "Si", "Si", "Si", "Si", "Si", "Si", "Si", "Si", "Si", "Si", "Si", "Si", "Si", "Si", "Si", "Si", "Si", "Si", "Si", "Si", "Si", "Si", "Si", "Si", "Si", "Si", "Si", "Si", "Si", "Si", "Si", "Si", "Si", "Si", "Si", "Si", "Si", "Si", "Si", "Si", "Si", "Si", "Si", "Si", "Si", "Si", "Si", "Si", "Si", "Si", "Si", "Si", "Hf", "Hf", "Si", "Si", "Si", "Si", "Si", "Si", "Si", "Si", "Si", "Hf", "Hf", "Hf", "Hf", "Hf", "Hf", "Hf", "Pd", "Pd", "Pd", "Pd", "Pd", "Pd", "Pd", "Hf", "Hf", "Hf", "Hf", "Hf", "Hf", "Hf", "Hf", "Hf", "Hf", "Hf", "Hf", "Hf", "Hf", "Pd", "Pd", "Pd", "Pd", "Pd", "Pd", "Pd", "Hf", "Hf", "Hf", "Hf", "Hf", "Hf", "Hf", "Hf", "Hf", "Hf", "Hf", "Hf", "Hf", "Hf"], "cartesian_positions_angstrom": [[-6.248, -2.266, -14.661], [-3.574, -0.515, -14.694], [-4.595, -5.096, -14.698], [-0.145, -6.563, -14.487], [1.526, -9.193, -14.655], [-1.586, -3.903, -14.423], [-3.042, -7.886, -14.565], [-0.543, -1.384, -12.867], [-0.51, -8.898, -12.667], [-3.356, -2.405, -12.875], [-5.583, -7.3, -12.614], [0.243, -4.714, -12.491], [-3.564, -9.794, -12.482], [-4.798, -4.666, -12.393], [-2.521, -6.177, -12.389], [-5.915, -2.539, -12.274], [-1.594, -3.586, -11.134], [1.86, -9.492, -10.894], [-0.216, -6.824, -10.896], [-2.159, -0.918, -10.808], [-4.013, -7.664, -10.522], [-1.938, -8.793, -10.475], [-4.621, -1.411, -10.452], [-3.78, -3.728, -10.385], [0.328, -2.12, -10.063], [-5.662, -5.554, -10.032], [-1.916, -3.289, -8.505], [-0.07, -6.708, -8.394], [1.895, -9.895, -8.387], [-5.679, -3.345, -8.298], [-1.966, -9.948, -8.311], [-3.876, -6.692, -8.249], [-3.779, -2.191, -7.464], [-1.928, -5.495, -7.544], [-0.024, -8.888, -7.468], [0.034, -2.203, -7.441], [-3.885, -8.886, -7.434], [-5.86, -5.57, -7.39], [0.0, -2.221, -5.104], [0.0, -8.883, -5.104], [-3.846, -2.221, -5.104], [-3.846, -8.883, -5.104], [-5.77, -5.552, -5.104], [-1.923, -5.552, -5.104], [-5.77, -1.11, -4.318], [-5.77, -7.773, -4.318], [-1.923, -1.11, -4.318], [-1.923, -7.773, -4.318], [-3.846, -4.442, -4.318], [0.0, -4.442, -4.318], [-5.77, -1.11, -1.963], [-5.77, -7.773, -1.963], [-1.923, -1.11, -1.963], [-1.923, -7.773, -1.963], [-3.846, -4.442, -1.963], [0.0, -4.442, -1.963], [-3.846, 0.0, -1.178], [-3.846, -6.662, -1.178], [0.0, 0.0, -1.178], [0.0, -6.662, -1.178], [-1.923, -3.331, -1.178], [-5.77, -3.331, -1.178], [-3.846, 0.0, 1.178], [-3.846, -6.662, 1.178], [0.0, 0.0, 1.178], [0.0, -6.662, 1.178], [-1.923, -3.331, 1.178], [-5.77, -3.331, 1.178], [0.0, -8.883, 1.963], [-1.923, -5.552, 1.963], [-3.846, -8.883, 1.963], [-5.77, -5.552, 1.963], [0.0, -2.221, 1.963], [-3.846, -2.221, 1.963], [0.0, -8.883, 4.318], [-1.923, -5.552, 4.318], [-3.846, -8.883, 4.318], [-5.77, -5.552, 4.318], [0.0, -2.221, 4.318], [-3.846, -2.221, 4.318], [-5.77, -7.773, 5.104], [0.0, -4.442, 5.104], [-1.923, -7.773, 5.104], [-3.846, -4.442, 5.104], [-5.77, -1.11, 5.104], [-1.923, -1.11, 5.104], [0.038, -4.437, 7.375], [-3.807, -4.567, 7.361], [-1.978, -7.747, 7.458], [-5.782, -1.087, 7.483], [-5.732, -7.844, 7.546], [-1.944, -1.087, 7.554], [-0.006, -6.685, 8.183], [-5.653, -3.324, 8.189], [-1.916, -3.339, 8.297], [-3.851, -6.704, 8.412], [-1.991, -9.945, 8.372], [-7.68, -0.085, 8.496], [0.292, -4.3, 9.989], [-3.995, -4.521, 10.011], [-0.339, -6.781, 10.507], [-3.935, -1.931, 10.676], [-1.814, -2.845, 10.75], [-2.377, -9.576, 10.753], [-7.53, -0.389, 10.975], [-5.645, -3.393, 11.692], [0.872, -8.419, 11.7], [-3.579, -6.268, 12.037], [-1.304, -5.269, 12.043], [-2.193, -0.696, 12.44], [-6.238, -5.911, 12.533], [-1.549, -7.92, 12.616], [-0.208, -2.877, 12.805], [-4.515, -8.562, 12.804], [-3.298, -3.664, 12.92], [-5.206, -1.099, 12.899], [-5.688, -3.798, 14.407], [-0.739, -5.266, 14.458], [0.761, -8.107, 14.37], [-3.804, -6.338, 14.533], [-7.422, -0.756, 14.584], [-2.035, -9.485, 14.766], [-2.398, -2.106, 14.868], [-4.476, -8.695, 16.15], [-1.763, -0.039, 16.316], [-0.141, -2.994, 16.194], [-6.166, -5.896, 16.062], [-4.854, -1.594, 16.204], [-3.146, -4.387, 16.203], [-1.524, -7.237, 16.172], [0.872, -7.91, 18.204], [-2.224, -9.387, 18.178], [-2.483, -2.266, 18.187], [-0.811, -5.123, 18.15], [-7.116, -0.836, 18.203], [-5.511, -3.751, 18.151], [-3.848, -6.54, 18.129], [-1.494, -7.257, 19.831], [-4.549, -8.661, 19.862], [-4.813, -1.554, 19.828], [-3.158, -4.424, 19.855], [-1.774, -0.077, 19.819], [-0.132, -2.996, 19.851], [-6.179, -5.85, 19.957], [0.813, -7.995, 21.622], [-2.164, -9.383, 21.533], [-2.453, -2.229, 21.498], [-0.836, -5.149, 21.538], [-7.142, -0.812, 21.557], [-5.489, -3.676, 21.518], [-3.84, -6.54, 21.551], [-1.56, -7.289, 23.608], [-4.473, -8.678, 23.504], [-4.782, -1.555, 23.492], [-3.133, -4.355, 23.461], [-1.785, -0.165, 23.57], [-0.126, -2.959, 23.475], [-6.247, -5.799, 23.533]]}}], "notes_on_the_results": {"notes": ["at electron barriers under 0.11 eV the Fermi level is inside r²SCAN's own conduction band, whose electrons may hold the barrier up", "in 2 of its 4 cells the two crystals have mixed, so the interface isn't abrupt: the barrier there is that of the mixed layer found, and not of the contact's own crystal and face, and the interface energy includes the heat of that reaction, as far as this thin cell and short search let it go", "the search could add or remove atoms at the chemical potentials given, as if from a reservoir, and the interface energy includes what that gained; had the two crystals been their only source, with pure elements left over, the same cells would give 0.64 J/m², or less if those elements reacted in turn"]}, "run_times": ["structure search with the learned potential PET-MAD, 4 runs (139 to 182 atoms): 535 to 910 s each on 16 vCPUs (AMD EPYC, Intel Xeon).", "r²SCAN relaxation in our DFT code, 4 runs (139 to 182 atoms): 206 to 627 s each on 16 vCPUs (AMD EPYC, Intel Xeon).", "r²SCAN single point in our DFT code (182 atoms): 1,093 s on 16 vCPUs (AMD EPYC).", "r²SCAN single point in our DFT code, 3 runs (139 to 158 atoms): 159 to 359 s each on 16 vCPUs (AMD EPYC)."]}